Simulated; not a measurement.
{"formula": "Fe2Co3Ni", "space_group": "Cmmm", "property": "magnetocrystalline anisotropy and orbital moments", "method": {"name": "r²SCAN with spin–orbit coupling, in the projected form, by second variation, summed by tetrahedra", "program": "dft", "known_error": "On 20 ferromagnetic metals in our tests, given their measured structures and orders, it had the measured easy direction for 16 and the anisotropy constant within a factor of two for 10, but another order can reverse its sign. r²SCAN has no unique form for spins that can tilt. On 60 random magnets with small cells, in the DFT code but with smearing, older PAW data and coarser k-meshes, the spin–orbit part in its multicollinear form, which we trust less, differed from the projected form's by a median of 21%, and had the other sign for 6. In the projected form, second variation came within 10% of self-consistent runs for 56 of the 58 of those that had both."}, "notes": ["The anisotropy field is 2K/M, the magnetic hardness is √(K/μ₀M²), and the bound on the energy product is for a coercivity as large as that field.", "The anisotropy is for 0 K, and includes the dipolar energy. We haven't tested the orbital moments against measurements.", "An element's sites are numbered as they come in the structure.", "The remaining notes are on the crystal's structure and ground state.", "r²SCAN puts the magnetic metals Cr, Fe and Co too low in energy beside many of their compounds, so one that has been made can seem unstable, most of all where that element is among its competing phases.", "r²SCAN can give a metal moments that are too large, or that the real one lacks, and can choose the wrong order."], "structure": {"cell": {"a": 3.944, "b": 11.851, "c": 2.869}, "sites": [["Fe", "4i", 0, 0.335, 0], ["Co", "2c", 0.5, 0, 0.5], ["Co", "4j", 0, 0.1671, 0.5], ["Ni", "2a", 0, 0, 0]], "relaxed_in": "r²SCAN", "starting_structure": "a calculated one from the Alexandria database"}, "values": {"anisotropy_constant_MJ_per_m3": 0.39, "anisotropy_energy_meV_per_magnetic_atom": 0.027, "easy_axis": "c", "direction_is_clear_of_the_k_point_error": true, "anisotropy_field_T": 0.47, "magnetic_hardness_parameter": 0.34, "bound_on_the_energy_product_kJ_per_m3": 603, "spin_magnetisation_T": 2.08, "orbital_moments_μB": {"spins along c": {"Fe": 0.05, "Co1": 0.07, "Co2": 0.064, "Ni": 0.071}, "spins along b": {"Fe": 0.05, "Co1": 0.056, "Co2": 0.069, "Ni": 0.067}}}, "ground_state": {"method": "r²SCAN", "program": "dft", "energy_above_hull_meV_per_atom": 55, "magnetic_order": "ferromagnetic"}, "notes_on_the_results": {"notes": ["Spin–orbit coupling is added to the collinear state by second variation. In r²SCAN the spin moments within atomic spheres are Fe 3.01, Co1 1.96, Co2 1.94, Ni 0.82 μB. The magnetic atoms are taken to be those of Fe, Co1, Co2 and Ni.", "The easiest direction is c. Spins along b cost 0.0272 meV per magnetic atom more, and along a, the hardest, 0.0273. The barrier between the first two is K = 0.390 MJ/m³, to within about 0.026 from the k-points and how they are summed.", "In meV per magnetic atom, the energy along b less that along c is made of +0.0199 from spin–orbit coupling in second variation with smearing, +0.0020 from removing the smearing and +0.0053 from the dipolar fields between the atoms (without a sample's shape). Half the change in each element's spin–orbit energy is Fe +0.0041, Co +0.0059, Ni +0.0088. That splits what two elements cause together equally between them, and would add up to the first part if second order were exact.", "Orbital moments are means over a site's atoms, projected on orthogonalised (Löwdin) atomic orbitals, in second variation, and positive where parallel to the atom's spin.", "The dipolar part is summed over the spin density of the run without spin–orbit coupling. It leaves out each atom's field on itself, taking an atom to be all the points that lie nearest to it. With touching spheres as the atoms, it would be +0.0051 meV per magnetic atom, in place of +0.0053.", "In its projected form, r²SCAN sees the spin density only along the direction that is being tested, so a tilt of the spins away from that direction has no exchange field.", "The finest k-mesh has 6,240 points. The directions' energies are summed on it by tetrahedra, which have no smearing but converge more slowly with the k-mesh. The density, the spin and orbital moments and the elements' shares have a Gaussian smearing of 0.1 eV. The PAW data and the cutoff, of 561 eV, are the defaults of the DFT code."]}, "run_times": {"this_property": ["r²SCAN single point (6 atoms, 780 k-points, spin-polarised): 15 s on 4 vCPUs (Intel Xeon).", "NumPy and SciPy, dipolar sum over the spin density: 1 s on 4 vCPUs (Intel Xeon).", "r²SCAN single point with force-theorem magnetic anisotropy, continued from the converged state (6 atoms, 780 k-points, 6,240-point k-mesh for the non-self-consistent bands, spin-polarised): 2.4 min on 4 vCPUs (Intel Xeon).", "Together these used 10 vCPU-minutes."]}}